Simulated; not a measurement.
{"formula": "Cs2CuH3", "space_group": "P6_3/mmc", "property": "refractive index and optical absorption", "method": {"name": "r²SCAN+rVV10 by independent particles, moved to HSE06's gap, without excitons, local fields, phonons or spin–orbit coupling", "program": "dft", "known_error": "In our tests on 54 crystals with direct gaps over 1.2 eV, it missed the refractive index measured below the gap by 3% on average, while Abbe numbers were about a quarter too high, and absorption near the edge was often only half the measured."}, "notes": ["The onsets share the error of HSE06's gap. In our tests on 80 compounds of Cu or Ag, HSE06 missed the measured gap by 0.35 eV on average, and was usually too narrow.", "Coordinates of k are in the reciprocal axes of the conventional cell.", "The remaining notes are on the crystal's structure and ground state.", "The gap in r²SCAN+rVV10 is typically 20 to 30% too narrow, by our tests."], "caution": "The crystal's structure or ground state is in some doubt; see the notes after the results.", "structure": {"cell": {"a": 6.658, "c": 7.39}, "sites": [["Cs", "2a", 0, 0, 0], ["Cs", "2c", "1/3", "2/3", 0.25], ["Cu", "2d", "1/3", "2/3", 0.75], ["H", "6h", 0.8041, 0.6082, 0.25]], "relaxed_in": "r²SCAN+rVV10", "starting_structure": "a calculated one, made by putting other elements into a structure from the Materials Project or the Crystallography Open Database and relaxing it with the learned potential PET-OMat"}, "values": {"refractive_index_at_long_wavelengths": 1.85, "electronic_permittivity": 3.4, "refractive_index_at_589_nm": 1.94, "refractive_index_at_589_nm_by_polarisation": {"across c": 1.94, "along c": 1.93}, "birefringence_at_long_wavelengths": 0.017, "birefringence_at_589_nm": 0.016, "abbe_number": 11, "onset_of_direct_absorption_at_1_per_μm_eV": 3.3, "onset_above_band_gap_eV": 0.36, "onset_of_direct_absorption_at_10_per_μm_eV": 3.44, "direct_absorption_at_589_nm_per_μm": 0, "efficiency_of_an_ideal_solar_cell_0.5_μm_thick_by_direct_absorption_percent": 2.0}, "ground_state": {"method": "r²SCAN+rVV10", "program": "dft", "energy_above_hull_meV_per_atom": 59, "magnetic_order": "none"}, "notes_on_the_results": {"notes": ["Every transition is moved up by 0.96 eV, which makes the least direct gap 3.30 eV, as in HSE06. The band gap in HSE06 is 2.94 eV, and without phonons nothing is absorbed between the two.", "The transition across r²SCAN+rVV10's least direct gap, at a point near k = (0.33, 0.33, 0.44), is weak: its Kane energy 2|p|²/m is 0.49 eV, as a mean over polarisations (0.74 across c and 0.00 along c). That is summed over the 2 transitions within about 0.03 eV of the lowest. The first transition at that point whose mean Kane energy is 1 eV or more lies 1.01 eV higher.", "The polarisations' onsets lie close together: their spread, from where one reaches 1 per μm to where all do, is 0.08 eV.", "Up to 10 eV, the mean ε₂, smoothed by 0.1 eV, has 5 peaks, of which the lowest in energy and the most prominent are 2.6 at 3.7 eV, 3.7 at 4.4 eV, 3.0 at 6.2 eV and 3.1 at 7.6 eV.", "Sunlight (AM1.5G) offers 2.2 mA/cm² above the band gap of 2.94 eV, of which a film 500 nm thick on a mirror, with no reflection at its front, absorbs 0.8 by direct transitions. With only the radiative loss of a perfect absorber with that gap, a film's efficiency would be 2.0%. With so indirect a gap a real film also absorbs with a phonon's help, as silicon does, and could be far more efficient.", "The remaining notes are on the crystal's structure and ground state.", "Another structure of this formula, one from Alexandria in space group C2/c, lies 14 meV per atom below the crystal."]}, "run_times": {"this_property": ["HSE06 single point with band energies (12 atoms, 48 k-points, bands at 9 k-points): 22 s on 16 vCPUs (AMD EPYC).", "r²SCAN+rVV10 single point with independent-particle optics (12 atoms, 100 k-points, 93 bands, k·p interpolation between the k-points): 44 s on 4 vCPUs (Intel Xeon).", "r²SCAN+rVV10 single point with independent-particle optics (12 atoms, 100 k-points, 1 k-point for the optics, 21 empty bands): 23 s on 4 vCPUs (Intel Xeon).", "Together these used 10 vCPU-minutes."]}}